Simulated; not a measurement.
{"formula": "La2Mg3In4", "space_group": "Cmce", "property": "Bader charges", "method": {"name": "r²SCAN, with Bader's analysis of the density", "program": "our DFT code", "known_error": "In our tests on over 100 crystals, our DFT code's and VASP's mean charges of an element differed by 0.01 e in the median, and by about 0.3 e at most, in perchlorates, where our DFT code's match a calculation with all the electrons."}, "notes": ["Sites are numbered by element in the order of the structure's list, and are given only where an element's atoms differ by 0.05 e or more.", "A Bader charge is not an oxidation state: in a salt it's usually smaller, and in an alloy it also counts how the atoms share the space.", "Our own script averages the atoms' charges, and gives any maximum of the density on a bond between two like atoms of a non-metal or metalloid to those atoms.", "Electrons between the atoms, as in an electride, count as an atom's unless the density has a maximum there."], "values": {"mean_charges_e": {"La": 1.26, "Mg": 1.32, "In": -1.62}, "charges_of_unlike_sites_e": {"Mg1": 1.4, "Mg2": 1.29, "In1": -1.39, "In2": -1.85}, "mean_basin_volumes_Å3": {"La": 27.0, "Mg": 9.0, "In": 39.4}}, "structure": {"cell": {"a": 6.528, "b": 17.214, "c": 8.488}, "sites": [["La", "8f", 0, 0.1028, 0.4015], ["Mg", "4a", 0, 0, 0], ["Mg", "8e", 0.25, 0.2662, 0.25], ["In", "8e", 0.25, 0.4371, 0.25], ["In", "8f", 0, 0.1727, 0.0171]], "relaxed_in": "r²SCAN", "starting_structure": "a calculated one from the Alexandria database"}, "ground_state": {"method": "r²SCAN", "program": "our DFT code", "energy_above_hull_meV_per_atom": 56, "magnetic_order": "none"}, "run_times": {"this_property": ["Our DFT code, r²SCAN single point with Bader charges (18 atoms, 192 k-points): 24 s on 16 vCPUs (AMD EPYC)."]}}